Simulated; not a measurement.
{"material": "amorphous Si₀.₈Hf₀.₂O₂ on monolayer MoS₂", "family": "amorphous insulators on monolayer channels", "design": {"channel": "MoS2", "host": "Si", "guest": "Hf", "share": 0.2, "nitrogen": 0}, "what": "one cell of amorphous Si₀.₈Hf₀.₂O₂", "formula": "Hf7O70Si28", "method": "Quenched from the melt with the learned potential PET-MAD, which also gave the vibrations, and relaxed with its cell in r²SCAN (our DFT code). The gap with vibrations is from one snapshot, so its difference from the gap at rest is noisy. A gap is at Γ. It passes over one filled level for every 20 anions, and up to as many empty ones that are spread over fewer than ten atoms. The optical permittivity is from r²SCAN in VASP.", "check_against_measurements": {"summary": "This method failed its check, against 20 barriers for holes by photoemission on MoS₂ and WS₂ of one or more layers. A change of insulator was 1.31 eV off (root mean square), where 0.5 was allowed and predicting no change gives 1.28. The values were 1.0 eV off, and the worst, one each of TiO₂ and ZnO, 2.5 eV. Three changes of channel on silica were 0.95 eV off, against 0.57. Six conduction edges by internal photoemission were from 0.4 eV too low to 1.4 eV too high. These figures are from before hydrogen was tethered to the anions in the melt. The channel's gap, which the barrier for electrons subtracts, is unchecked, as are the density, the permittivity and the bonds.", "properties": {}}, "caveats": ["By our own rule, a cell is partly crystallised if its cations' strongest Bragg peak is over half a perfect crystal's. Glassy ones have 0.15 to 0.4 of it, and some lie between.", "The hybrid's gaps of these glasses can miss those of real films by about 2 eV either way. Silica's is 9.9 eV against a measured 8.9 (Afanas'ev and Stesmans, 2000)."], "quench_ps": 13.8, "partly_crystallised": false, "density_g_cm3": 3.266, "optical_permittivity_zz": 2.364, "gap_ev": {"r2scan": 5.84, "hse06": 6.98, "dielectric_dependent_pbe0": 8.987, "dielectric_dependent_pbe0_with_vibrations": 9.747}, "cations": {"Hf": {"anions_around": 5.0, "median_bond_angstrom": 1.994}, "Si": {"anions_around": 4.0, "median_bond_angstrom": 1.621}}, "largest_force_left_ev_angstrom": 0.02, "structure_from_learned_potential": {"lattice_angstrom": [[11.746, 0.0, 0.0], [0.0, 11.746, 0.0], [0.0, 0.0, 11.746]], "sites_fractional": [["O", 0.1219, 0.3254, 0.7664], ["O", 0.057, 0.1758, 0.3799], ["O", 0.0345, 0.3042, 0.9896], ["O", 0.3382, 0.8191, 0.79], ["O", 0.9312, 0.2869, 0.52], ["O", 0.6146, 0.4694, 0.4669], ["Si", 0.4888, 0.418, 0.4934], ["Si", 0.9121, 0.4148, 0.4665], ["Si", 0.7331, 0.6586, 0.2742], ["Si", 0.4591, 0.0097, 0.993], ["Si", 0.0826, 0.7096, 0.9425], ["Hf", 0.0636, 0.6645, 0.4737], ["Si", 0.7188, 0.0808, 0.3354], ["O", 0.183, 0.0261, 0.4831], ["O", 0.1875, 0.2292, 0.5617], ["O", 0.9004, 0.9709, 0.8785], ["Si", 0.3535, 0.2294, 0.8771], ["O", 0.8376, 0.1537, 0.7343], ["O", 0.4473, 0.0005, 0.6932], ["Si", 0.4591, 0.8892, 0.7723], ["O", 0.8233, 0.7475, 0.216], ["O", 0.3253, 0.2299, 0.7358], ["Si", 0.9431, 0.1651, 0.4562], ["Hf", 0.2947, 0.674, 0.0686], ["O", 0.0185, 0.4996, 0.4478], ["O", 0.6749, 0.6299, 0.6181], ["O", 0.3461, 0.6067, 0.7161], ["O", 0.7645, 0.6325, 0.4077], ["O", 0.7555, 0.5392, 0.2056], ["O", 0.0365, 0.9769, 0.061], ["Si", 0.8998, 0.2816, 0.0142], ["Si", 0.9131, 0.0099, 0.0092], ["O", 0.8352, 0.1324, 0.3803], ["Si", 0.6494, 0.7662, 0.6411], ["O", 0.8209, 0.9324, 0.0799], ["O", 0.2282, 0.9392, 0.2464], ["O", 0.2141, 0.6343, 0.5335], ["O", 0.4435, 0.353, 0.3787], ["Si", 0.7178, 0.2187, 0.737], ["O", 0.4565, 0.1884, 0.2306], ["O", 0.0604, 0.8389, 0.4657], ["O", 0.7358, 0.3559, 0.7198], ["O", 0.4352, 0.1422, 0.4616], ["Si", 0.112, 0.2558, 0.8877], ["O", 0.1987, 0.5536, 0.1321], ["O", 0.6124, 0.8195, 0.5214], ["O", 0.9734, 0.667, 0.611], ["Hf", 0.9671, 0.0483, 0.7501], ["O", 0.8194, 0.5519, 0.8116], ["O", 0.9825, 0.4994, 0.2072], ["Hf", 0.4753, 0.1572, 0.6202], ["O", 0.9923, 0.7544, 0.8537], ["O", 0.6161, 0.7303, 0.2782], ["Si", 0.3232, 0.686, 0.8237], ["O", 0.6777, 0.1628, 0.2339], ["O", 0.823, 0.4781, 0.5506], ["O", 0.8438, 0.3444, 0.9068], ["O", 0.5461, 0.791, 0.7274], ["O", 0.0748, 0.1313, 0.8449], ["O", 0.6439, 0.2122, 0.8587], ["Si", 0.3044, 0.5525, 0.5966], ["O", 0.0749, 0.7025, 0.247], ["O", 0.8798, 0.1452, 0.0231], ["O", 0.3928, 0.1065, 0.9199], ["O", 0.4122, 0.5317, 0.5152], ["O", 0.4805, 0.3298, 0.5972], ["Si", 0.4047, 0.2227, 0.354], ["Si", 0.2191, 0.3062, 0.6702], ["Si", 0.7148, 0.5518, 0.5107], ["Si", 0.7635, 0.4297, 0.8339], ["O", 0.4511, 0.3226, 0.8965], ["O", 0.4463, 0.9285, 0.3034], ["Hf", 0.0904, 0.8745, 0.1854], ["Si", 0.857, 0.4437, 0.219], ["O", 0.5062, 0.922, 0.8995], ["Si", 0.0672, 0.5933, 0.1586], ["O", 0.9682, 0.0568, 0.5434], ["Si", 0.8344, 0.8839, 0.207], ["O", 0.0723, 0.9345, 0.6727], ["O", 0.6279, 0.0382, 0.4248], ["O", 0.2504, 0.4298, 0.6261], ["Hf", 0.5886, 0.8762, 0.3696], ["O", 0.1606, 0.7851, 0.0369], ["O", 0.2674, 0.2059, 0.3475], ["Si", 0.3539, 0.8974, 0.2094], ["O", 0.7326, 0.9463, 0.28], ["O", 0.3752, 0.9457, 0.081], ["O", 0.638, 0.1622, 0.6417], ["O", 0.3533, 0.7589, 0.1944], ["O", 0.9516, 0.9201, 0.2659], ["O", 0.0163, 0.6271, 0.0317], ["Si", 0.076, 0.9542, 0.5372], ["O", 0.5578, 0.0661, 0.0704], ["O", 0.1938, 0.6553, 0.8765], ["O", 0.2387, 0.2622, 0.9415], ["Si", 0.5843, 0.3137, 0.9336], ["Si", 0.5689, 0.1774, 0.1514], ["Hf", 0.8818, 0.6918, 0.7434], ["O", 0.5887, 0.2853, 0.0687], ["O", 0.6446, 0.4349, 0.9072], ["O", 0.7688, 0.8073, 0.6981], ["O", 0.3975, 0.6567, 0.9372], ["O", 0.8493, 0.3899, 0.3449], ["O", 0.8506, 0.3423, 0.1271], ["Si", 0.1797, 0.1585, 0.4413]]}, "structure_after_r2scan": {"lattice_angstrom": [[12.157, 0.065, 0.087], [0.065, 11.425, 0.063], [0.087, 0.063, 11.554]], "sites_fractional": [["O", 0.137, 0.3499, 0.7641], ["O", 0.0542, 0.1821, 0.3763], ["O", 0.0349, 0.3229, 0.9815], ["O", 0.3455, 0.8128, 0.7943], ["O", 0.9258, 0.2834, 0.525], ["O", 0.6169, 0.4618, 0.4586], ["Si", 0.4924, 0.4215, 0.4923], ["Si", 0.9061, 0.4144, 0.4696], ["Si", 0.7348, 0.663, 0.2718], ["Si", 0.458, 0.0113, 0.001], ["Si", 0.0864, 0.7092, 0.9504], ["Hf", 0.0676, 0.6588, 0.4673], ["Si", 0.7178, 0.0909, 0.3328], ["O", 0.1764, 0.0249, 0.4777], ["O", 0.1739, 0.2252, 0.5666], ["O", 0.9194, 0.9682, 0.8773], ["Si", 0.3526, 0.2353, 0.8761], ["O", 0.8301, 0.1437, 0.7364], ["O", 0.4493, 0.9996, 0.6999], ["Si", 0.4622, 0.8844, 0.7794], ["O", 0.8293, 0.7508, 0.2213], ["O", 0.325, 0.2303, 0.7327], ["Si", 0.9406, 0.1651, 0.4505], ["Hf", 0.2906, 0.6588, 0.0715], ["O", 0.0127, 0.4945, 0.4497], ["O", 0.6572, 0.6215, 0.6159], ["O", 0.3317, 0.599, 0.713], ["O", 0.7577, 0.6342, 0.4077], ["O", 0.7589, 0.5415, 0.2014], ["O", 0.0428, 0.9707, 0.0668], ["Si", 0.9066, 0.2877, 0.0084], ["Si", 0.9269, 0.0083, 0.01], ["O", 0.8334, 0.1369, 0.3768], ["Si", 0.6491, 0.7617, 0.6418], ["O", 0.8309, 0.9369, 0.0803], ["O", 0.2279, 0.9301, 0.2554], ["O", 0.2177, 0.6323, 0.5182], ["O", 0.4383, 0.3567, 0.3813], ["Si", 0.714, 0.2118, 0.7351], ["O", 0.4553, 0.1877, 0.2357], ["O", 0.0615, 0.8373, 0.4546], ["O", 0.7343, 0.3519, 0.7151], ["O", 0.4247, 0.1404, 0.4679], ["Si", 0.1164, 0.2717, 0.8827], ["O", 0.1935, 0.5415, 0.1434], ["O", 0.6151, 0.8245, 0.5218], ["O", 0.981, 0.6678, 0.6108], ["Hf", 0.9702, 0.0559, 0.745], ["O", 0.8197, 0.5532, 0.8045], ["O", 0.98, 0.4918, 0.2131], ["Hf", 0.48, 0.1566, 0.6223], ["O", 0.0002, 0.7508, 0.8576], ["O", 0.6223, 0.7386, 0.2704], ["Si", 0.3229, 0.6767, 0.8259], ["O", 0.6752, 0.1752, 0.2298], ["O", 0.8181, 0.4807, 0.5527], ["O", 0.8423, 0.3432, 0.9012], ["O", 0.5518, 0.7888, 0.7339], ["O", 0.0733, 0.15, 0.8314], ["O", 0.6369, 0.2107, 0.8569], ["Si", 0.3084, 0.5535, 0.584], ["O", 0.0721, 0.6925, 0.2626], ["O", 0.899, 0.1475, 0.0198], ["O", 0.3952, 0.1124, 0.9262], ["O", 0.4232, 0.5434, 0.5131], ["O", 0.4874, 0.3326, 0.6004], ["Si", 0.3982, 0.2241, 0.3581], ["Si", 0.2233, 0.3081, 0.6639], ["Si", 0.7087, 0.5478, 0.5091], ["Si", 0.7618, 0.4294, 0.8281], ["O", 0.4491, 0.3299, 0.8879], ["O", 0.4408, 0.9164, 0.313], ["Hf", 0.0903, 0.8712, 0.2009], ["Si", 0.8559, 0.4428, 0.2194], ["O", 0.5023, 0.9174, 0.9092], ["Si", 0.0669, 0.5844, 0.1677], ["O", 0.966, 0.0524, 0.5371], ["Si", 0.8388, 0.8907, 0.2115], ["O", 0.0688, 0.9311, 0.6703], ["O", 0.6223, 0.0509, 0.4186], ["O", 0.2646, 0.4211, 0.5967], ["Hf", 0.5883, 0.8824, 0.3683], ["O", 0.1607, 0.7793, 0.0511], ["O", 0.2645, 0.2122, 0.3502], ["Si", 0.3511, 0.89, 0.2171], ["O", 0.735, 0.9532, 0.2804], ["O", 0.3736, 0.952, 0.0918], ["O", 0.6385, 0.1542, 0.6388], ["O", 0.3513, 0.7493, 0.1926], ["O", 0.9504, 0.9273, 0.2722], ["O", 0.02, 0.6242, 0.04], ["Si", 0.0734, 0.9513, 0.5325], ["O", 0.5567, 0.065, 0.0757], ["O", 0.1979, 0.6546, 0.887], ["O", 0.2381, 0.2667, 0.9399], ["Si", 0.578, 0.3185, 0.9278], ["Si", 0.5645, 0.182, 0.1535], ["Hf", 0.8908, 0.695, 0.7443], ["O", 0.5742, 0.2926, 0.0662], ["O", 0.645, 0.4381, 0.9014], ["O", 0.7689, 0.7969, 0.6918], ["O", 0.3929, 0.6357, 0.938], ["O", 0.8445, 0.3882, 0.3479], ["O", 0.8524, 0.3423, 0.124], ["Si", 0.1729, 0.1622, 0.4395]]}, "run_times": ["r²SCAN and HSE06 on the channel in our DFT code, 2 runs (3 to 12 atoms): 8 to 30 s each on 16 vCPUs (AMD EPYC, Intel Xeon).", "melt, quench and vibrations of the glass with PET-MAD, 6 runs (105 atoms): 878 to 936 s each on 4 vCPUs (Intel Xeon).", "r²SCAN relaxation of the glass in our DFT code, 6 runs (105 atoms): 92 to 231 s each on 16 vCPUs (AMD EPYC, Intel Xeon).", "levels of the glass in our DFT code, once with HSE06 and twice with dielectric-dependent PBE0, 6 runs (105 atoms): 227 to 608 s each on 16 vCPUs (AMD EPYC, Intel Xeon).", "melt and quench of the film with PET-MAD, 16 runs (132 atoms): 794 to 2,226 s each on 4 vCPUs (AMD EPYC, Intel Xeon).", "relaxation of the sheet on the film with PET-MAD and D3, 16 runs (168 atoms): 414 to 734 s each on 4 vCPUs (AMD EPYC).", "r²SCAN+rVV10 relaxation of the stack in our DFT code, 16 runs (168 atoms): 65 to 199 s each on 16 vCPUs (AMD EPYC, Intel Xeon)."]}